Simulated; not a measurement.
{"formula": "BaZn2As2", "space_group": "Pnma", "property": "point defect", "of": {"defect": "Ba on Zn's site", "site": ["Zn", "4c", 0.048, 0.25, 0.6172]}, "method": {"name": "HSE06 supercell at one k-point, with the atoms held where r²SCAN left them after a search in PBEsol, and corrected for its size", "program": "VASP 6.6.1, with our DFT code for the band gap and the permittivities, and pydefect 0.10.1 for the correction", "known_error": "This sort of defect wasn't checked systematically, but donors' levels deeper than 0.1 eV were 0.3 eV from measured ones on average, and anion vacancies' 0.5 eV."}, "notes": ["VASP then ran HSE06 on one of the defect's structures and on the perfect cell, with the atoms held. Those are the states that were stable in r²SCAN or might become so, and the hybrid hasn't tested any other charge. The valence-band top is the perfect cell's highest level, moved by r²SCAN's step from its k-point to the true top, and the gap of 0.8 eV is HSE06's by our DFT code.", "An electron that might trap itself beside it wasn't sought. Only the nearest neighbours are listed, so longer bonds may be left out."], "caution": "Some of these results are doubtful; see the notes after them.", "structure": {"cell": {"a": 10.032, "b": 4.246, "c": 10.874}, "sites": [["Ba", "4c", 0.247, 0.25, 0.3262], ["Zn", "4c", 0.048, 0.25, 0.6172], ["Zn", "4c", 0.099, 0.25, 0.0505], ["As", "4c", 0.3504, 0.25, 0.0399], ["As", "4c", 0.4788, 0.25, 0.6595]], "relaxed_in": "r²SCAN", "starting_structure": "a measured one from the Crystallography Open Database"}, "values": {"host_band_gap_eV": 0.78, "stable_charges": [0], "transition_levels": []}, "ground_state": {"method": "r²SCAN", "program": "our DFT code", "energy_above_hull_meV_per_atom": 0, "magnetic_order": "none"}, "notes_on_the_results": {"notes": ["Charges from +2 to −2 were calculated, in a supercell of 60 atoms whose images lie 10.0 Å apart. There, at one mean-value k-point, away from Γ, VASP relaxed 16 defect structures with PBEsol, and then, with r²SCAN, the best at each charge that the defect held. A relaxation stops, often at its first step in the second functional, once it is predicted to gain under 4 meV more in the first or 8 meV in the second, and that gain is counted. One that runs out of steps may have up to 50 meV left. The size correction (after Kumagai and Oba) uses a static permittivity of 19 to 24 by axis, from our DFT code's perturbation theory with r²SCAN. That functional gives this crystal a direct gap of only 0.54 eV, so the permittivity is a rough one, from a coarse k-mesh that avoids the points of high symmetry. Of two sites it is on the one that is lowest at a charge of 0, by 0.33 eV in PBEsol. Its other charges were started only there, and on another site its levels may differ.", "The defect is neutral at every Fermi level, with no level found in the gap. No positive state was found to be stable in the gap. No negative state was found to be stable in the gap.", "Counting from the valence-band top, the study from r²SCAN's energies, in the same gap, has no level in the gap.", "At a charge of 0, it has 4 As at 2.91 to 3.05 Å, where Zn had 4 As at 2.50 to 2.62 Å, and lies 0.3 Å off the site.", "The remaining notes are on the crystal's structure and ground state.", "Learned potentials relaxed some other structures of this formula and put them higher, and DFT didn't calculate them, so one may still be lower.", "At its size, the gap in r²SCAN is typically 20 to 40% too narrow, by our tests, and can be under half the real one."]}, "run_times": {"this_property": ["Our DFT code, r²SCAN single point (20 atoms, 24 k-points): 17 s on 4 vCPUs (Intel Xeon 6975P-C).", "Our DFT code, HSE06 single point (20 atoms, 32 k-points): 1.8 min on 32 vCPUs (AMD EPYC).", "Our DFT code, r²SCAN single point with band energies (20 atoms, 63 k-points, bands at 4 k-points): 18 s on 4 vCPUs (AMD EPYC 9R45).", "Our DFT code, r²SCAN DFPT permittivity and Born charges with their ground state (20 atoms, 20 k-points): 46 s on one H100 GPU.", "Our DFT code, r²SCAN DFPT Γ-point phonons with their ground state (20 atoms, 20 k-points): 24 min on 16 vCPUs (AMD EPYC).", "pydefect, finite-size charge corrections, 12 runs: 2 to 3 s each on 4 vCPUs (AMD EPYC), summing to 33 s.", "Its runs, timed or not, include those on the perfect crystal, and the semilocal search for the defect's structures."]}}